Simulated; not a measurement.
{"formula": "Ni2AlO2(BO3)", "space_group": "Pbam", "property": "effective masses", "method": {"name": "r²SCAN+U without spin–orbit coupling or phonons, as the bare bands' conductivity masses, averaged over each edge's carriers at 300 K", "program": "The DFT code and BoltzTraP2 26.3.1"}, "notes": ["A carrier's mass is the harmonic mean over directions.", "The distance to the next band is the least at one k-point, among the states within 0.1 eV of the edge.", "The moments are held in their order, which a real crystal may have lost at 300 K. Another order, even of nearly the same energy, can halve or double a heavy mass.", "Values are capped at 50 mₑ. A heavier mass is only rough, and the interpolation's noise can make it far too light.", "These masses can depend strongly on the U, and with the same U two codes differed by a quarter in one of our tests. Real carriers in such a crystal may hop as small polarons, which are left out.", "Coordinates of k are in the reciprocal axes of the conventional cell.", "The remaining notes are on the crystal's structure and ground state.", "In our tests on oxides of divalent Mn or Ni, the gap in r²SCAN with a U was mostly too narrow, by up to 1.8 eV.", "r²SCAN+U can choose the wrong magnetic order, or give one to a crystal that really has none."], "caution": "Some of these results are doubtful; see the notes after them.", "structure": {"cell": {"a": 9.232, "b": 12.014, "c": 2.891}, "sites": [["Ni", "2a", 0, 0, 0], ["Ni", "2d", 0, 0.5, 0.5], ["Ni", "4g", 0.0041, 0.2799, 0], ["Al", "4h", 0.2384, 0.8857, 0.5], ["B", "4h", 0.2328, 0.139, 0.5], ["O", "4g", 0.1147, 0.8569, 0], ["O", "4g", 0.1278, 0.4215, 0], ["O", "4h", 0.1192, 0.6402, 0.5], ["O", "4h", 0.1573, 0.0394, 0.5], ["O", "4h", 0.1611, 0.2397, 0.5]], "relaxed_in": "r²SCAN+U (U = 2.4 eV on Ni)", "starting_structure": "a calculated one from the Materials Project"}, "values": {"electron_mass_mₑ": 9.2, "electron_masses_by_direction_mₑ": {"along c": 3.2, "along a": "over 50", "along b": "over 50"}, "electron_density_of_states_mass_mₑ": 11, "effective_density_of_conduction_states_at_300_K_per_cm3": 9.6e+20, "conduction_bottom_at": "near k = (0.5, 0, 0.15)", "distance_to_the_next_conduction_band_of_its_spin_eV": 0.19, "hole_mass_mₑ": 3.3, "hole_masses_by_direction_mₑ": {"along b": 1.3, "along c": 8.1, "along a": "over 50"}, "hole_density_of_states_mass_mₑ": 8.7, "effective_density_of_valence_states_at_300_K_per_cm3": 6.4e+20, "valence_top_at": "near k = (0.5, 0, 0.15)", "distance_to_the_next_valence_band_of_its_spin_eV": 0.18}, "ground_state": {"method": "r²SCAN+U", "program": "dft", "energy_above_hull_meV_per_atom": 0, "magnetic_order": "antiferromagnetic"}, "notes_on_the_results": {"notes": ["Electrons, whose edge lies at a point near k = (0.5, 0, 0.15): 3.19 mₑ along c, 87 along a and 710 along b, with a harmonic mean of 9.19. Their density-of-states mass, with all bands and valleys, is 11.4 mₑ. At the edge's own wavevector, the next band of its spin lies 0.25 eV higher. Among the states within 0.1 eV of the edge, that vertical distance falls to about 0.19 eV.", "Holes, whose edge lies at a point near k = (0.5, 0, 0.15): 1.29 mₑ along b, 8.07 along c and 280 along a, with a harmonic mean of 3.32. Their density-of-states mass, with all bands and valleys, is 8.69 mₑ. At the edge's own wavevector, the next band of its spin lies 0.44 eV lower. Among the states within 0.1 eV of the edge, that vertical distance falls to about 0.18 eV."], "on_the_method": {"known_error": "We have no test on magnets or on bands as narrow as its electrons' and holes', whose masses depend strongly on the functional and the U, and whose real carriers often hop as small polarons."}}, "run_times": {"this_property": ["r²SCAN+U single point with band energies, 9 runs (36 atoms, 120 k-points, spin-polarised): from 23 s (bands at 1 k-point) to 2.8 min (bands at 288 k-points) on 16 vCPUs (AMD EPYC), summing to 12 min.", "BoltzTraP2, band interpolation and Boltzmann transport (36 atoms, 16 bands, 659 irreducible k-points): 30 s on 4 vCPUs (AMD EPYC).", "Together these used 3.2 vCPU-hours."]}}